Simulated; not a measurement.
{"series": "on β-Si₃N₄(0001) with 6.0 NH₂ and 6.0 NH per nm²: first ZrL₄ binds at N–H and loses L as HL; and in this step NH₃ replaces the grafted group's L with NH₂, releasing HL, helped by one NH₃ from the gas, which passes the proton on", "what_changes": "the ligand L", "about": "These values are gathered from the members' own records, and the series may have further members that aren't given here. A pair of members is compared in the methods that have both. The methods disagree on it if two put it in opposite orders, each by more than any stated margin, and it's otherwise too close to tell if one is within that margin. Signs are counted likewise. A percentage is null where the mean size is within the margin. Agreement between methods doesn't show that they're right.", "quantities": [{"quantity": "the barrier from the lowest earlier minimum on the surface to the saddle, in eV", "methods_and_checks": ["Plane-wave PAW DFT on slabs in VASP 6.6.1, with no zero-point terms. A learned potential proposed the structures, r²SCAN+rVV10 converged them, and any other method is a single point on those. This sort of step missed our check against measurements. Against 4 measured apparent activation energies, of silanes with silica's OH and of water with Al–CH₃, with zero-point terms added, r²SCAN+rVV10 was off by 0.27 eV on average (31% of their mean size), and too low in 2. On the same structures the error was 0.26 eV (30%) in HSE06-D3(BJ), 0.28 eV (33%) in rev-vdW-DF2, 0.48 eV (56%) in RPBE. Of 5 differences over 0.3 eV between those cases, r²SCAN+rVV10 had the right sign in 3, and was off by 0.45 eV (55%) on average. One reference was measured in supercritical CO₂, and one is our slope through two measured rates. No barrier of a metal precursor, or on a nitride, was checked. As a rough test of energies, one molecule's ligand exchanges in r²SCAN+rVV10 released this share of a whole cycle's measured heat, which includes the film's condensation: 72% for Al₂O₃. These checks, and any counts of repeated searches, are from calculations in our DFT code, another code. On our DFT code's structures for 81 cases, VASP's barriers and energies differed from that code's by a mean 0.016 eV in r²SCAN+rVV10 (1.4% of their mean size), by 0.009 eV or less in HSE06-D3(BJ) and RPBE (under 1%), and by 0.031 eV in rev-vdW-DF2 (3%). In the 38 quickest of 64 cases that were repeated whole, r²SCAN+rVV10's values differed by a median 0.013 eV (1%). But three of those searches ended with another path or site, and had values up to fourfold, or 1.5 eV, apart. RPBE has no dispersion term, so can put a state that dispersion binds, as it does a large adsorbed molecule, far too high. The methods' agreement is therefore also counted without it. A value “on a cluster” is a hybrid's on the slab, corrected to the named method on a cluster that is cut from it, and so isn't independent of that hybrid's."], "members": [{"member": "NEtMe", "note": "Its own record lists a doubt.", "r²SCAN+rVV10": 1.31, "HSE06-D3(BJ)": 1.37, "rev-vdW-DF2": 1.28, "RPBE": 1.42, "ωB97M-V on a cluster": 1.54}, {"member": "NMe₂", "r²SCAN+rVV10": 0.92, "HSE06-D3(BJ)": 1.02, "rev-vdW-DF2": 0.88, "RPBE": 1.1, "ωB97M-V on a cluster": 1.16}], "agreement": {"margin": 0.03, "all methods but RPBE and ωB97M-V on a cluster": {"on_each_member's_sign": {"agree": 2, "disagree": 0}, "on_each_pair's_order": {"agree": 1, "disagree": 0}}, "all methods": {"on_each_member's_sign": {"agree": 2, "disagree": 0}, "on_each_pair's_order": {"agree": 1, "disagree": 0}}, "HSE06-D3(BJ) against r²SCAN+rVV10": {"on_each_member's_sign": {"agree": 2, "disagree": 0}, "on_each_pair's_order": {"agree": 1, "disagree": 0}, "mean_difference": 0.08, "mean_absolute_difference_as_percent_of_the_mean_size": 7.2, "mean_absolute_difference_in_changes_between_members_as_percent_of_their_mean_size": 10.3}, "rev-vdW-DF2 against r²SCAN+rVV10": {"on_each_member's_sign": {"agree": 2, "disagree": 0}, "on_each_pair's_order": {"agree": 1, "disagree": 0}, "mean_difference": -0.035, "mean_absolute_difference_as_percent_of_the_mean_size": 3.1, "mean_absolute_difference_in_changes_between_members_as_percent_of_their_mean_size": 2.6}, "RPBE against r²SCAN+rVV10": {"on_each_member's_sign": {"agree": 2, "disagree": 0}, "on_each_pair's_order": {"agree": 1, "disagree": 0}, "mean_difference": 0.145, "mean_absolute_difference_as_percent_of_the_mean_size": 13.0, "mean_absolute_difference_in_changes_between_members_as_percent_of_their_mean_size": 17.9}, "ωB97M-V on a cluster against r²SCAN+rVV10": {"on_each_member's_sign": {"agree": 2, "disagree": 0}, "on_each_pair's_order": {"agree": 1, "disagree": 0}, "mean_difference": 0.235, "mean_absolute_difference_as_percent_of_the_mean_size": 21.1, "mean_absolute_difference_in_changes_between_members_as_percent_of_their_mean_size": 2.6}}}, {"quantity": "the largest rise on the whole way from the reactants to the products, any desorption included, in eV", "methods_and_checks": ["Plane-wave PAW DFT on slabs in VASP 6.6.1, with no zero-point terms. A learned potential proposed the structures, r²SCAN+rVV10 converged them, and any other method is a single point on those. This sort of step missed our check against measurements. Against 4 measured apparent activation energies, of silanes with silica's OH and of water with Al–CH₃, with zero-point terms added, r²SCAN+rVV10 was off by 0.27 eV on average (31% of their mean size), and too low in 2. On the same structures the error was 0.26 eV (30%) in HSE06-D3(BJ), 0.28 eV (33%) in rev-vdW-DF2, 0.48 eV (56%) in RPBE. Of 5 differences over 0.3 eV between those cases, r²SCAN+rVV10 had the right sign in 3, and was off by 0.45 eV (55%) on average. One reference was measured in supercritical CO₂, and one is our slope through two measured rates. No barrier of a metal precursor, or on a nitride, was checked. As a rough test of energies, one molecule's ligand exchanges in r²SCAN+rVV10 released this share of a whole cycle's measured heat, which includes the film's condensation: 72% for Al₂O₃. These checks, and any counts of repeated searches, are from calculations in our DFT code, another code. On our DFT code's structures for 81 cases, VASP's barriers and energies differed from that code's by a mean 0.016 eV in r²SCAN+rVV10 (1.4% of their mean size), by 0.009 eV or less in HSE06-D3(BJ) and RPBE (under 1%), and by 0.031 eV in rev-vdW-DF2 (3%). In the 38 quickest of 64 cases that were repeated whole, r²SCAN+rVV10's values differed by a median 0.013 eV (1%). But three of those searches ended with another path or site, and had values up to fourfold, or 1.5 eV, apart. RPBE has no dispersion term, so can put a state that dispersion binds, as it does a large adsorbed molecule, far too high. The methods' agreement is therefore also counted without it. A value “on a cluster” is a hybrid's on the slab, corrected to the named method on a cluster that is cut from it, and so isn't independent of that hybrid's."], "members": [{"member": "NEtMe", "note": "Its own record lists a doubt.", "r²SCAN+rVV10": 1.31, "HSE06-D3(BJ)": 1.37, "rev-vdW-DF2": 1.28, "RPBE": 1.42, "ωB97M-V on a cluster": 1.54}, {"member": "NMe₂", "r²SCAN+rVV10": 1.25, "HSE06-D3(BJ)": 1.12, "rev-vdW-DF2": 1.06, "RPBE": 1.1, "ωB97M-V on a cluster": 1.16}], "agreement": {"margin": 0.03, "all methods but RPBE and ωB97M-V on a cluster": {"on_each_member's_sign": {"agree": 2, "disagree": 0}, "on_each_pair's_order": {"agree": 1, "disagree": 0}}, "all methods": {"on_each_member's_sign": {"agree": 2, "disagree": 0}, "on_each_pair's_order": {"agree": 1, "disagree": 0}}, "HSE06-D3(BJ) against r²SCAN+rVV10": {"on_each_member's_sign": {"agree": 2, "disagree": 0}, "on_each_pair's_order": {"agree": 1, "disagree": 0}, "mean_difference": -0.035, "mean_absolute_difference_as_percent_of_the_mean_size": 7.4, "mean_absolute_difference_in_changes_between_members_as_percent_of_their_mean_size": 316.7}, "rev-vdW-DF2 against r²SCAN+rVV10": {"on_each_member's_sign": {"agree": 2, "disagree": 0}, "on_each_pair's_order": {"agree": 1, "disagree": 0}, "mean_difference": -0.11, "mean_absolute_difference_as_percent_of_the_mean_size": 8.6, "mean_absolute_difference_in_changes_between_members_as_percent_of_their_mean_size": 266.7}, "RPBE against r²SCAN+rVV10": {"on_each_member's_sign": {"agree": 2, "disagree": 0}, "on_each_pair's_order": {"agree": 1, "disagree": 0}, "mean_difference": -0.02, "mean_absolute_difference_as_percent_of_the_mean_size": 10.2, "mean_absolute_difference_in_changes_between_members_as_percent_of_their_mean_size": 433.3}, "ωB97M-V on a cluster against r²SCAN+rVV10": {"on_each_member's_sign": {"agree": 2, "disagree": 0}, "on_each_pair's_order": {"agree": 1, "disagree": 0}, "mean_difference": 0.07, "mean_absolute_difference_as_percent_of_the_mean_size": 12.5, "mean_absolute_difference_in_changes_between_members_as_percent_of_their_mean_size": 533.3}}}, {"quantity": "the saddle's energy from the gas, in eV"}, {"quantity": "the adsorption energy, in eV", "methods_and_checks": ["Plane-wave PAW DFT on slabs in VASP 6.6.1, with no zero-point terms. A learned potential proposed the structures, r²SCAN+rVV10 converged them, and any other method is a single point on those. This sort of step missed our check against measurements. Against 4 measured apparent activation energies, of silanes with silica's OH and of water with Al–CH₃, with zero-point terms added, r²SCAN+rVV10 was off by 0.27 eV on average (31% of their mean size), and too low in 2. On the same structures the error was 0.26 eV (30%) in HSE06-D3(BJ), 0.28 eV (33%) in rev-vdW-DF2, 0.48 eV (56%) in RPBE. Of 5 differences over 0.3 eV between those cases, r²SCAN+rVV10 had the right sign in 3, and was off by 0.45 eV (55%) on average. One reference was measured in supercritical CO₂, and one is our slope through two measured rates. No barrier of a metal precursor, or on a nitride, was checked. As a rough test of energies, one molecule's ligand exchanges in r²SCAN+rVV10 released this share of a whole cycle's measured heat, which includes the film's condensation: 72% for Al₂O₃. These checks, and any counts of repeated searches, are from calculations in our DFT code, another code. On our DFT code's structures for 81 cases, VASP's barriers and energies differed from that code's by a mean 0.016 eV in r²SCAN+rVV10 (1.4% of their mean size), by 0.009 eV or less in HSE06-D3(BJ) and RPBE (under 1%), and by 0.031 eV in rev-vdW-DF2 (3%). In the 38 quickest of 64 cases that were repeated whole, r²SCAN+rVV10's values differed by a median 0.013 eV (1%). But three of those searches ended with another path or site, and had values up to fourfold, or 1.5 eV, apart. RPBE has no dispersion term, so can put a state that dispersion binds, as it does a large adsorbed molecule, far too high. The methods' agreement is therefore also counted without it. A value “on a cluster” is a hybrid's on the slab, corrected to the named method on a cluster that is cut from it, and so isn't independent of that hybrid's."], "members": [{"member": "NEtMe", "note": "Its own record lists a doubt. In its adsorbed state a bond of the surface's own has already changed.", "r²SCAN+rVV10": -1.04, "HSE06-D3(BJ)": -0.98, "rev-vdW-DF2": -0.93, "RPBE": -0.2, "ωB97M-V on a cluster": -0.99}, {"member": "NMe₂", "note": "In its adsorbed state a bond of the surface's own has already changed.", "r²SCAN+rVV10": -0.97, "HSE06-D3(BJ)": -0.96, "rev-vdW-DF2": -0.86, "RPBE": -0.29, "ωB97M-V on a cluster": -0.94}], "agreement": {"margin": 0.03, "all methods but RPBE and ωB97M-V on a cluster": {"on_each_member's_sign": {"agree": 2, "disagree": 0}, "on_each_pair's_order": {"agree": 0, "disagree": 0, "too_close_to_tell": 1}}, "all methods": {"on_each_member's_sign": {"agree": 2, "disagree": 0}, "on_each_pair's_order": {"agree": 0, "disagree": 1}}, "HSE06-D3(BJ) against r²SCAN+rVV10": {"on_each_member's_sign": {"agree": 2, "disagree": 0}, "on_each_pair's_order": {"agree": 0, "disagree": 0, "too_close_to_tell": 1}, "mean_difference": 0.035, "mean_absolute_difference_as_percent_of_the_mean_size": 3.5, "mean_absolute_difference_in_changes_between_members_as_percent_of_their_mean_size": 71.4}, "rev-vdW-DF2 against r²SCAN+rVV10": {"on_each_member's_sign": {"agree": 2, "disagree": 0}, "on_each_pair's_order": {"agree": 1, "disagree": 0}, "mean_difference": 0.11, "mean_absolute_difference_as_percent_of_the_mean_size": 10.9, "mean_absolute_difference_in_changes_between_members_as_percent_of_their_mean_size": 0.0}, "RPBE against r²SCAN+rVV10": {"on_each_member's_sign": {"agree": 2, "disagree": 0}, "on_each_pair's_order": {"agree": 0, "disagree": 1}, "mean_difference": 0.76, "mean_absolute_difference_as_percent_of_the_mean_size": 75.6, "mean_absolute_difference_in_changes_between_members_as_percent_of_their_mean_size": 228.6}, "ωB97M-V on a cluster against r²SCAN+rVV10": {"on_each_member's_sign": {"agree": 2, "disagree": 0}, "on_each_pair's_order": {"agree": 1, "disagree": 0}, "mean_difference": 0.04, "mean_absolute_difference_as_percent_of_the_mean_size": 4.0, "mean_absolute_difference_in_changes_between_members_as_percent_of_their_mean_size": 28.6}}}, {"quantity": "the reaction energy, in eV"}]}